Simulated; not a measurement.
{"kind": "a ferroelectric domain wall's energy and its barrier to moving", "material": "ZrO₂", "phase": "the polar orthorhombic phase (Pca2₁), with its long axis a, its polar and spacer layers of oxygen stacked along b, and its polar axis c. Its non-polar parent is taken as the cubic fluorite", "condition": "a bulk crystal strained across its polar axis, by −2% in both directions, with c relaxed, as in a film", "wall": "180° wall on (100), with the tetragonal pattern kept and the polar layers in register", "domains": "B is A under the operation (−a,b,−c) about a cation's site of the cubic fluorite. The tetragonal pattern is the oxygen columns' alternating shift along a.", "route": "As the wall moves, each oxygen stays within its own tetrahedron of cations.", "method": "Plane-wave PAW DFT at 0 K, with no applied field and no zero-point energy, in our DFT code, whose builds are named with the runs below. The main method is r²SCAN+rVV10, on whose forces the structures were relaxed. The periodic cell has 120 sites and two walls, and is 52 Å long. Its first two vectors are the single domain's, and its third was free, under that domain's own stress, so that the energies are enthalpies. The two domains were joined at a plane and relaxed, from 1 start. The learned potential PET-MAD then relaxed 15 shaken or shifted copies of one wall, and DFT tried 1 of the other forms that it found. The step is a climbing elastic band of 11 images, on which one wall moves by 2.58 Å to its next like place, everywhere at once. PET-MAD relaxed 6 starting paths, and DFT 2 of them, with steps that the potential proposed. For those starts and steps, a rough term for long-range electric fields was added to the potential. All that was done again in r²SCAN and PBEsol, each from its own relaxed crystal. The values in LDA and HSE06 are single points on the main method's structures, stretched to each one's own lattice, which tend to agree better than separate relaxations would. Our DFT code's energies are on a 4×4×1 k-mesh through Γ, where the relaxations had it shifted, at a cutoff of 540 eV (510 in HSE06). Its search for lower electronic states was on for each of those points, which were closed shells, without spin. A real wall moves far more easily, by small nuclei and with the help of heat.", "numerical_checks": "In a few early wurtzites and PbTiO₃, VASP's wall energies and barriers on the same structures lay within 3% of these. In 19 walls a search three times as wide changed no energy by over 0.1%, and lowered no barrier by over 3.4 mJ/m² (7%). In short cells of 17 wurtzites and PbTiO₃ the RPA's wall energies lay 3 to 14% over r²SCAN's, and its barriers within 9%. In AgI, CuI and CuBr its energies were 25 to 290% higher, and its barriers up to 41%. In nine fluorites its energies lay within 3%, but for the Pbca wall's, which were about 10 mJ/m² (35 to 71%) lower, and its barriers were up to 54% higher. In longer cells GaN's values moved by under 1%, and the energy and barrier of PbTiO₃'s 90° wall by 1.5 and 11%.", "series": ["The 180° wall on (100), with the tetragonal pattern kept and the polar layers in register, moving so that each oxygen stays within its own tetrahedron of cations, in bulk ZrO₂ that is strained across its polar axis, changing the biaxial strain"], "lab_check": "No measured wall energy, barrier or binding energy was found for HfO₂ or ZrO₂, so these values are unchecked. Of the first twelve 180° walls calculated in Hf₀.₅Zr₀.₅O₂, the main method's lowest is the one that is locally Pbca, which is the one that has been imaged (PMC8814215). That is a weak test, since earlier calculations agree. A preprint's line scans find more La at two of HfO₂'s walls than in the domains (arXiv:2603.15041), and our mark, set beforehand, was that La paired with a vacancy binds by over 0.05 eV at more than half of the walls. It does so at four of the six that were calculated, one of them by only 0.07 eV, and the other two give no binding, since the vacancy hops. That too is weak, as it tests only a sign, and our rule for telling a hop was settled after those runs.", "wall_energy_mJ_per_m2": {"r²SCAN+rVV10": 251.7, "r²SCAN": 230.9, "PBEsol": 219.0, "LDA": 225.0, "HSE06": 207.8}, "barrier_to_one_step_mJ_per_m2": {"r²SCAN+rVV10": 46.4, "r²SCAN": 50.7, "PBEsol": 57.0, "LDA": 48.8, "HSE06": 52.6}, "agreement": "The methods agree on the sign of the wall's energy, and span 17% of the largest value. The methods agree on the sign of the barrier, and span 19% of the largest value.", "frame": "The wall lies in the xy plane, with the domain A above it and B below, and a step moves it upwards, so that B grows. From the non-polar parent, A's cations are shifted against its anions towards +x, and B's towards −x, and at a 90° wall both towards +z as well. A row is a line of atoms along x.", "in_r²SCAN+rVV10": {"single_domain": {"lattice_Å": {"a": 5.166, "b": 4.959, "c": 5.152}, "tensile_stress_GPa": {"a": -10.2, "b": -9.5, "c": 0.0}, "change_of_polarisation_as_the_wall_passes_by_Berry_phases_µC_per_cm2": 121.3}, "expansion_across_the_wall_pm": -1, "offset_of_A's_cation_lattice_from_B's_along_x_and_y_pm": [27, 26], "rows_across_the_wall": {"columns": "element, height above the wall (Å), shift along x (Å) from the middle of its four cations in the cubic parent", "rows": ["O -7.7 0.592", "O -7.7 0.009", "O -5.2 0.569", "O -5.2 0.013", "O -2.6 0.473", "O -2.6 0.009", "O 0.0 0.000", "O 0.0 0.000", "O 2.6 -0.472", "O 2.6 -0.008", "O 5.2 -0.569", "O 5.2 -0.013", "O 7.8 -0.592", "O 7.8 -0.009"]}, "bonds_and_charges": {"about": "An ion's neighbours are the counter-ions within 1.27 times the mean of its three shortest bonds.", "in_a_domain": {"O": {"least_and_most_Bader_charge": [-1.35, -1.34]}, "Zr": {"ions_by_number_of_neighbours": {"7": 4}, "shortest_mean_longest_bond_Å": [2.017, 2.143, 2.223], "least_and_most_Bader_charge": [2.69, 2.69]}}, "within_2.9_Å_of_the_wall": {"O": {"least_and_most_Bader_charge": [-1.36, -1.33]}, "Zr": {"ions_by_number_of_neighbours": {"7": 4}, "shortest_mean_longest_bond_Å": [2.025, 2.138, 2.262], "least_and_most_Bader_charge": [2.69, 2.69]}}, "the_same_at_the_top_of_the_step": {"Zr": {"ions_by_number_of_neighbours": {"6": 1, "7": 4, "8": 1}, "shortest_mean_longest_bond_Å": [2.01, 2.145, 2.312], "least_and_most_Bader_charge": [2.68, 2.7]}, "O": {"least_and_most_Bader_charge": [-1.35, -1.32]}}}, "step": {"wall's_area_in_the_cell_Å2": 25.6, "images'_energies_meV": [0, 7, 24, 46, 66, 74, 74, 51, 33, 23, 11, 3, 0], "share_of_the_step's_dipole_by_formal_charges": [0.0, 0.06, 0.13, 0.24, 0.36, 0.47, 0.52, 0.74, 0.88, 0.95, 0.97, 0.99, 1.0], "furthest_move": "O, by 0.68 Å", "order": "The cell's 2 moving rows go partly out of step.", "field_that_would_tilt_every_image_below_the_start_to_first_order_MV_per_cm": 3.9}}, "in_r²SCAN": {"lattice_Å": {"a": 5.18, "b": 4.97, "c": 5.164}, "tensile_stress_GPa": {"a": -9.8, "b": -9.5, "c": 0.0}, "change_of_polarisation_as_the_wall_passes_by_Berry_phases_µC_per_cm2": 118.0}, "in_PBEsol": {"lattice_Å": {"a": 5.151, "b": 4.949, "c": 5.142}, "tensile_stress_GPa": {"a": -9.8, "b": -9.2, "c": 0.0}, "change_of_polarisation_as_the_wall_passes_by_Berry_phases_µC_per_cm2": 122.0}, "band_edges": {"about": "On the k-mesh, with the potentials lined up in the middles of the domains.", "r²SCAN+rVV10": {"gap_of_a_single_domain_eV": 4.371, "gap_of_the_cell_with_walls_eV": 4.296, "shifts_of_its_valence_and_conduction_edges_eV": [0.05, -0.02]}, "HSE06": {"gap_of_a_single_domain_eV": 5.498, "gap_of_the_cell_with_walls_eV": 5.452, "shifts_of_its_valence_and_conduction_edges_eV": [0.05, 0.01]}}, "structure_in_r²SCAN+rVV10": {"about": "The atoms within 5.5 Å of the plane where the domains were joined, in Å.", "cell": [[5.152, 0.0, 0.0], [0.0, 4.959, 0.0], [0.0, 0.0, 51.649]], "atoms": ["O 1.153 3.796 -5.238", "O 3.733 3.791 -5.071", "O 1.703 1.459 -4.577", "Zr -0.145 2.428 -4.022", "Zr 2.421 -0.217 -3.708", "O 1.142 3.396 -2.669", "O 3.729 3.388 -2.465", "O 1.576 0.820 -2.067", "O 4.223 0.793 -3.128", "Zr -0.126 -0.214 -1.420", "Zr 2.405 2.424 -1.140", "O 1.277 3.819 -0.100", "O 3.872 3.620 0.100", "O 1.311 1.373 0.447", "O 3.838 1.107 -0.448", "Zr 0.123 2.693 1.420", "Zr 2.744 0.056 1.140", "O 1.421 4.050 2.466", "O 4.008 4.042 2.669", "O 0.927 1.686 3.128", "O 3.574 1.659 2.066", "Zr 0.143 0.051 4.022", "Zr 2.729 2.696 3.708", "O 1.417 3.647 5.071", "O 3.998 3.642 5.238", "O 3.447 1.020 4.577"]}, "run_times": ["r²SCAN+rVV10 relaxation of the unit cell in our DFT code, with starts or steps proposed by the learned potential PET-MAD, and its Berry phases, 2 runs (12 atoms): 42 to 45 s each on 8 vCPUs (AMD EPYC).", "r²SCAN+rVV10 relaxations and elastic bands of a clean wall in our DFT code, with starts or steps proposed by the learned potential PET-MAD and a rough term for long-range fields (120 atoms): 2,685 s on 16 vCPUs (AMD EPYC).", "r²SCAN+rVV10 elastic band in our DFT code, repeated with more images, with starts or steps proposed by the learned potential PET-MAD (120 atoms): 1,972 s on 16 vCPUs (Intel Xeon).", "r²SCAN+rVV10 single points in our DFT code, with a search for lower electronic states (120 atoms): 677 s on 16 vCPUs (Intel Xeon).", "LDA relaxation of the unit cell in our DFT code, with starts or steps proposed by the learned potential PET-MAD, and its Berry phases, 2 runs (12 atoms): 42 to 87 s each on 8 vCPUs (AMD EPYC).", "LDA single points in our DFT code, with a search for lower electronic states (120 atoms): 351 s on 16 vCPUs (Intel Xeon).", "HSE06 relaxation of the unit cell in our DFT code, with starts or steps proposed by the learned potential PET-MAD, 2 runs (12 atoms): 51 to 79 s each on 8 vCPUs (AMD EPYC).", "HSE06 single points in our DFT code, with a search for lower electronic states (120 atoms): 87 s on one H100.", "r²SCAN relaxation of the unit cell in our DFT code, with starts or steps proposed by the learned potential PET-MAD, and its Berry phases, 2 runs (12 atoms): 49 to 94 s each on 8 vCPUs (AMD EPYC).", "r²SCAN relaxations and elastic bands of a clean wall in our DFT code, with starts or steps proposed by the learned potential PET-MAD and a rough term for long-range fields (120 atoms): 1,418 s on 16 vCPUs (AMD EPYC).", "r²SCAN elastic band in our DFT code, repeated with more images, with starts or steps proposed by the learned potential PET-MAD (120 atoms): 1,769 s on 16 vCPUs (AMD EPYC).", "r²SCAN single points in our DFT code, with a search for lower electronic states (120 atoms): 934 s on 16 vCPUs (AMD EPYC).", "PBEsol relaxation of the unit cell in our DFT code, with starts or steps proposed by the learned potential PET-MAD, and its Berry phases, 2 runs (12 atoms): 51 to 74 s each on 8 vCPUs (AMD EPYC).", "PBEsol relaxations and elastic bands of a clean wall in our DFT code, with starts or steps proposed by the learned potential PET-MAD and a rough term for long-range fields (120 atoms): 1,219 s on 16 vCPUs (AMD EPYC).", "PBEsol single points in our DFT code, with a search for lower electronic states (120 atoms): 114 s on 16 vCPUs (AMD EPYC)."]}